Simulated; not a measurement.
{"formula": "Sc4AuAsSe2", "space_group": "P2/m", "property": "Mössbauer parameters", "of": {"nucleus": "197Au"}, "method": {"name": "r²SCAN", "program": "dft", "known_error": "Those of linear gold(I) were 11 to 38% too small, and those of square-planar gold(III) up to 1.9 mm/s off, most of all where the measured one is near zero."}, "notes": ["Spin–orbit coupling is left out, which can move the gradients at and beside Au. In our tests it moved some heavy elements' by next to nothing, and Bi's in Bi₂Se₃ by over half.", "Where the asymmetry is near 1, the signs and Vzz's axis say little.", "The line was fitted to shifts from −1.47 to +2.45 mm/s, so one outside that range may be further off."], "values": {"sites": {"Au": {"isomer_shift_mm_per_s": null, "quadrupole_splitting_mm_per_s": -2.05, "Vzz_1e21_V_per_m2": -17.4, "asymmetry": 0.85, "Vzz_axis": "at 63° to its shortest bond (to Sc)"}}}, "structure": {"cell": {"a": 6.73, "b": 3.826, "c": 6.819, "beta": 108.54}, "sites": [["Sc", "2m", 0.2567, 0, 0.7579], ["Sc", "2n", 0.2526, 0.5, 0.248], ["Au", "1a", 0, 0, 0], ["As", "1e", 0.5, 0.5, 0], ["Se", "1f", 0, 0.5, 0.5], ["Se", "1g", 0.5, 0, 0.5]], "relaxed_in": "r²SCAN", "starting_structure": "a calculated one from the Alexandria database"}, "ground_state": {"method": "r²SCAN", "program": "dft", "energy_above_hull_meV_per_atom": 76, "magnetic_order": "none"}, "notes_on_the_results": {"notes": ["The parameters are for atoms at rest. Velocities are for the γ ray of 77.3 keV. The splitting has the sign of eQVzz, for the ground level's tabulated quadrupole moment Q of +547 mb (Stone, IAEA, INDC(NDS)-0833, 2021).", "At Au the isomer shift comes out as +8.47 mm/s.", "By Löwdin's projections in the DFT code, Au's d orbitals hold 9.58 electrons, and dxy + dx²−y² − (dxz + dyz)/2 − dz² is +0.01, with z along the axis of Vzz. These counts move charge from anions to cations, so they compare only between sites with like neighbours, and to about 0.03 electron. A positive imbalance makes Vzz more positive, but uneven p orbitals, which aren't counted, often outweigh it.", "The isomer shift is against a source in Pt, from the density at the nucleus by a straight line that is fitted to the measured shifts of 12 sites. It misses those by nearly a fifth of their range, so the shift isn't given as a value."]}, "run_times": {"this_property": ["r²SCAN single point with electric field gradients (8 atoms, 2,420 k-points): 42 s on 16 vCPUs (Intel Xeon).", "r²SCAN single point with electric field gradients on a coarser k-mesh as a check (8 atoms, 1,152 k-points): 2.7 min on 4 vCPUs (Intel Xeon).", "r²SCAN single point (8 atoms, 560 k-points): 16 s on 16 vCPUs (AMD EPYC).", "Together these used 26 vCPU-minutes."]}}